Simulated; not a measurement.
{"formula": "Hf3Zr2Al", "space_group": "Cmmm", "property": "electric field gradients and quadrupole couplings", "method": {"name": "r²SCAN", "program": "dft", "known_error": "In our tests on 74 crystals, 83 quadrupole couplings of various elements lay typically 10% from the measured ones, and within 25% four times in five, though small ones can be far off."}, "notes": ["The gradients are for atoms at rest. Vzz is the tensor's principal value of largest size. A coupling is the size of eQVzz/h, for the isotope's tabulated quadrupole moment Q (Stone, IAEA, INDC(NDS)-0833, 2021). A site's number counts its element's sites in the structure's order.", "Spin–orbit coupling is left out, which can move the gradients at and beside Hf. In our tests it moved some heavy elements' by next to nothing, and Bi's in Bi₂Se₃ by over half."], "caution": "Some of these results are doubtful; see the notes after them.", "values": {"sites": {"Hf1": {"Vzz_1e21_V_per_m2": -4.03, "asymmetry": 0.97, "isotope": "177Hf", "quadrupole_coupling_size_MHz": 328, "highest_NQR_line_MHz": 63.3}, "Hf2": {"Vzz_1e21_V_per_m2": -1.89, "asymmetry": 0.01, "isotope": "177Hf", "quadrupole_coupling_size_MHz": 154, "highest_NQR_line_MHz": 32.9}, "Zr": {"Vzz_1e21_V_per_m2": -1.14, "asymmetry": 0.27, "isotope": "91Zr", "quadrupole_coupling_size_MHz": 4.85, "highest_NQR_line_MHz": 1.43}, "Al": {"Vzz_1e21_V_per_m2": 0.68, "asymmetry": 0.35, "Vzz_axis": "along b", "isotope": "27Al", "quadrupole_coupling_size_MHz": 2.41, "highest_NQR_line_MHz": 0.706}}}, "structure": {"cell": {"a": 4.388, "b": 13.401, "c": 4.358}, "sites": [["Hf", "2a", 0, 0, 0], ["Hf", "4i", 0, 0.3374, 0], ["Zr", "4j", 0, 0.1624, 0.5], ["Al", "2c", 0.5, 0, 0.5]], "relaxed_in": "r²SCAN", "starting_structure": "a calculated one from the Alexandria database"}, "ground_state": {"method": "r²SCAN", "program": "dft", "energy_above_hull_meV_per_atom": 69, "magnetic_order": "none"}, "notes_on_the_results": {"notes": ["By Löwdin's projections, Al's p orbital along the axis of Vzz holds 0.84 electrons, and the two across it 0.89 each on average. These counts move charge from anions to cations, so they compare only between sites with like neighbours, and to about 0.03 electron. In our tests an imbalance of under 0.2 electron followed the gradient poorly.", "At Hf1, Hf2 and Zr, a coarser mesh of k-points may change the gradient by up to a quarter, or by 0.04 × 10²¹ V/m² where it is small.", "Where the asymmetry is near 1, Vzz's sign and axis say little."]}, "run_times": {"this_property": ["r²SCAN single point with electric field gradients, 2 runs (6 atoms): 19 s (1,536 k-points) and 25 s (3,200 k-points) on 16 vCPUs (Intel Xeon).", "r²SCAN single point (6 atoms, 672 k-points): 39 s on 4 vCPUs (Intel Xeon).", "Together these used 14 vCPU-minutes."]}}